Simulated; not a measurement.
{"formula": "Ra2MnTaO6", "space_group": "I4/mmm", "property": "refractive index and optical absorption", "method": {"name": "r²SCAN+U by independent particles, moved to HSE06's gap, without excitons, local fields, phonons or spin–orbit coupling", "program": "dft", "known_error": "We have no test on magnets, and in our tests on 54 other crystals with direct gaps over 1.2 eV, it missed the refractive index measured below the gap by 3% on average."}, "notes": ["In a magnet one shift for all transitions is crude, and those within an ion's own shell, which colour many such crystals, are missing.", "The onsets share the error of HSE06's gap. In our tests on 44 magnetic insulators of 3d metals, HSE06 missed the measured gap, mostly an edge of absorption, by 0.7 eV on average, and was usually too wide.", "The remaining notes are on the crystal's structure and ground state.", "Nearly all the compounds of Ra from which the hull is built are copies of like elements' compounds, so a missing competing phase is likelier than usual.", "In our tests on oxides, the gap in r²SCAN with a U missed measured ones by 0.5 eV on average, and was about as often too wide as too narrow.", "r²SCAN+U can choose the wrong magnetic order, or give one to a crystal that really has none."], "caution": "Some of these results are doubtful; see the notes after them.", "structure": {"cell": {"a": 5.634, "c": 8.916}, "sites": [["Ra", "4d", 0, 0.5, 0.25], ["Mn", "2a", 0, 0, 0], ["Ta", "2b", 0, 0, 0.5], ["O", "4e", 0, 0, 0.2792], ["O", "8h", 0.2456, 0.2456, 0]], "relaxed_in": "r²SCAN+U (U = 1.7 eV on Mn)", "starting_structure": "a guess, made by putting other elements into another crystal's structure, with its cell estimated from like compounds, by learned potentials and a fit to DFT's volumes"}, "values": {"refractive_index_at_long_wavelengths": 2.15, "electronic_permittivity": 4.61, "refractive_index_at_589_nm": 2.22, "refractive_index_at_589_nm_by_polarisation": {"across c": 2.28, "along c": 2.1}, "birefringence_at_long_wavelengths": 0.136, "birefringence_at_589_nm": 0.179, "abbe_number": 19, "onset_of_direct_absorption_at_1_per_μm_eV": 3.05, "onset_above_band_gap_eV": 0.32, "onset_of_direct_absorption_at_10_per_μm_eV": 4.15, "direct_absorption_at_589_nm_per_μm": 0, "efficiency_of_an_ideal_solar_cell_0.5_μm_thick_by_direct_absorption_percent": 3.8}, "ground_state": {"method": "r²SCAN+U", "program": "dft", "energy_above_hull_meV_per_atom": 29, "magnetic_order": "antiferromagnetic"}, "notes_on_the_results": {"notes": ["Every transition is moved up by 1.38 eV, which makes the least direct gap 2.94 eV, as in HSE06. The band gap in HSE06 is 2.73 eV, and without phonons nothing is absorbed between the two.", "The transition across r²SCAN+U's least direct gap is forbidden or nearly so: its Kane energy 2|p|²/m is under 0.01 eV. The first transition at that point whose mean Kane energy is 1 eV or more lies 0.32 eV higher.", "Some polarisation reaches 1 per μm at 3.01 eV, and at 5.09 eV all of them do, a spread of 2.08 eV. By axis, it is first reached at 3.01 eV across c and 5.09 eV along c.", "Up to 10 eV, the mean ε₂, smoothed by 0.1 eV, has peaks of 1.3 at 4.4 eV, 5.5 at 6.3 eV and 5.3 at 7.1 eV.", "Sunlight (AM1.5G) offers 3.7 mA/cm² above the band gap of 2.73 eV, of which a film 500 nm thick on a mirror, with no reflection at its front, absorbs 1.7 by direct transitions. With only the radiative loss of a perfect absorber with that gap, a film's efficiency would be 3.8%.", "The order of its spins splits polarisations that the given structure makes alike, so the spread of the onsets is unsure, and the birefringence may owe something to that order.", "The remaining notes are on the crystal's structure and ground state.", "In rougher runs, whose k-points may differ, another magnetic order lies only 0.4 meV per Mn above the one that is given, and has a gap in r²SCAN+U that is about 0.7 eV wider."]}, "run_times": {"this_property": ["HSE06 single point with band energies (20 atoms, 3×3×3 k-mesh, bands at 4 k-points, spin-polarised): 52 s on 32 vCPUs (Intel Xeon).", "r²SCAN+U single point with independent-particle optics, 2 runs (20 atoms, 216 k-points, spin-polarised): 76 s (1 k-point for the optics, 69 empty bands) and 26 min (101 empty bands, k·p interpolation between the k-points) on 16 vCPUs (Intel Xeon).", "Together these used 7.8 vCPU-hours."]}}